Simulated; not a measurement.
{"material": "amorphous Hf₅₅Zr₄₅ oxide", "nominal_atomic_percent": {"Hf": 18.33, "O": 66.67, "Zr": 15.0}, "how_its_cells_were_made": "The learned potential PET-MAD-S 1.6 cooled 6 melts of about 100 atoms (starting temperature 4200 to 4400 K) at 93 to 98 K/ps, with its pressure corrected to DFT's, to 45% of their starting temperature, and then to 300 K in a few ps. VASP, in r²SCAN+rVV10 without spin, then relaxed each glass's atoms and volume at 0 K. Springs kept the hot anions from pairing. So fast a quench leaves more disorder than a real glass has, and the composition may really crystallise or unmix.", "cell": "Number 2 of 6. One cell's values scatter about the glass's.", "atoms_in_the_cell": {"Hf": 18, "O": 66, "Zr": 15}, "structure": {"method": "A learned potential's quench, last relaxed in r²SCAN+rVV10 by our DFT code.", "cubic_cell_side_angstrom": 10.677, "positions_angstrom": {"Hf": [[4.89, 9.98, 1.95], [9.96, 8.56, 10.54], [7.87, 1.16, 1.08], [5.59, 1.25, 6.41], [5.95, 5.07, 5.64], [4.46, 5.34, 8.85], [2.18, 10.36, 7.39], [10.06, 1.21, 6.75], [8.49, 4.8, 2.51], [8.21, 2.87, 4.98], [10.06, 8.64, 6.74], [2.87, 5.71, 3.9], [7.83, 10.24, 4.6], [6.15, 3.87, 0.43], [10.47, 5.35, 9.97], [2.13, 6.75, 7.14], [0.41, 1.55, 10.05], [7.78, 3.16, 8.36]], "O": [[9.6, 9.19, 8.66], [2.02, 4.08, 2.61], [5.53, 6.68, 9.94], [5.97, 0.73, 8.31], [7.39, 3.07, 1.78], [9.26, 1.55, 8.73], [5.73, 6.15, 7.33], [8.59, 10.23, 6.73], [1.68, 4.57, 5.23], [10.07, 3.21, 6.05], [1.41, 6.79, 2.86], [3.0, 5.4, 10.64], [3.31, 9.97, 5.82], [1.33, 8.52, 7.68], [1.02, 9.63, 3.52], [5.38, 3.35, 6.72], [0.36, 7.07, 5.71], [3.7, 0.98, 2.58], [8.24, 6.84, 2.93], [0.77, 7.13, 10.54], [9.22, 4.47, 8.62], [9.29, 1.06, 4.85], [3.12, 4.82, 7.44], [0.46, 10.29, 0.21], [6.87, 4.13, 4.02], [6.13, 0.89, 2.12], [5.89, 8.42, 1.05], [3.7, 9.24, 3.45], [3.38, 8.71, 0.7], [5.13, 10.59, 10.64], [5.78, 6.82, 4.56], [0.86, 3.58, 10.29], [4.18, 1.73, 4.92], [3.49, 9.99, 8.84], [4.4, 3.37, 9.84], [4.61, 3.49, 1.7], [1.67, 1.92, 5.38], [0.48, 10.3, 6.16], [3.5, 7.21, 8.57], [6.64, 8.66, 8.7], [6.61, 4.65, 9.2], [8.25, 10.17, 10.6], [6.07, 9.97, 5.87], [3.24, 7.05, 5.42], [9.75, 5.41, 4.28], [6.71, 1.5, 4.55], [8.53, 0.02, 2.68], [4.06, 6.45, 2.41], [7.67, 1.91, 6.8], [1.01, 1.19, 8.13], [9.82, 5.03, 1.14], [2.49, 1.63, 10.57], [9.8, 1.65, 0.94], [9.42, 3.13, 3.36], [8.87, 6.86, 9.99], [9.97, 8.56, 1.88], [1.08, 1.47, 2.91], [7.07, 2.27, 10.1], [4.24, 4.33, 4.62], [6.79, 5.48, 1.39], [8.72, 6.96, 7.12], [6.24, 9.15, 3.48], [7.83, 4.48, 6.4], [0.59, 5.72, 7.96], [9.16, 8.72, 4.77], [3.61, 1.55, 7.45]], "Zr": [[7.31, 6.7, 8.68], [3.17, 3.23, 6.14], [4.22, 1.21, 9.44], [10.18, 7.4, 3.61], [10.52, 10.62, 2.22], [4.76, 8.63, 5.01], [2.44, 0.27, 4.05], [9.87, 5.35, 6.46], [7.78, 10.37, 8.65], [0.65, 3.17, 3.99], [6.26, 7.1, 2.49], [2.47, 7.05, 1.1], [5.22, 2.33, 3.25], [4.76, 8.59, 9.79], [2.7, 3.52, 0.72]]}}, "density": {"method": "The volume that VASP's r²SCAN+rVV10 gave after the learned potential's quench.", "known_error": "It was 4% from the measured density (root mean square) in 45 oxide glasses and dense films.", "g_per_cm3": 7.69}, "thermal_conductivity": {"method": "Calculated by the harmonic theory of Allen and Feldman, in r²SCAN+rVV10 without spin, by our plane-wave PAW DFT code. That relaxed the cell's atoms again at its volume, to 0.003 eV/Å, and found its force constants by perturbation theory, at 500 eV and Γ. They were interpolated to 4×4×4 wavevectors, with the long-ranged forces of the Born charges. A mode's diffusivity sums its couplings to the others by the heat flux, and we gave that sum's delta function a Gaussian's standard deviation of 1.2 meV, which is four spacings of the lower half of the modes. The modes have Bose–Einstein statistics, and the structure is frozen at every temperature. Anharmonicity, the long free paths of sound waves, any electrons' heat and a film's interfaces are left out.", "known_error": "It usually reads low, and it failed its check on films. For about 55 bulk oxide glasses at room temperature, it gave a median 0.8 of the measured value, and 0.65 to 1.1 for eight in ten. About a quarter of those were measured as diffusivities, which we multiplied by our own heat capacities. For 19 oxide and nitride films the median was 0.8 too, but that range was 0.5 to 1.6, and it predicted the changes between one laboratory's films no better than assuming none. In–Zn and In–Ga–Zn oxides read 0.45 to 0.75, and no oxide of Hf or Zr could be checked. Other temperatures are nearly unchecked, and the cold values can be much lower still, as Si₃N₄'s was at 100 K.", "at_300_k_w_per_m_k": 0.891, "along_x_y_and_z_at_300_k_w_per_m_k": [0.877, 0.896, 0.9], "by_temperature_w_per_m_k": {"100 K": 0.418, "150 K": 0.595, "200 K": 0.728, "250 K": 0.824, "300 K": 0.891, "400 K": 0.974, "500 K": 1.02, "600 K": 1.05}}, "dielectric_response": {"method": "Perturbation theory in r²SCAN+rVV10 by our DFT code, on a shifted 2×2×2 mesh, with the ions' part from the harmonic modes at Γ. One soft mode can dominate that part in a cell.", "known_error": "These weren't themselves checked against measurements. In 356 oxide cells both constants were a median 2% above those of a method in VASP, whose static constant erred by about 25% against measured oxides. That one was 1.6 to 1.8 times too high for five of nine films with much La or Zr, and only 0.4 to 0.6 of the four highest measured constants, those of Nb₂O₅, SrTa₂O₆, LaLuO₃ and a bismuth borate.", "electronic_dielectric_constant": 4.56, "static_dielectric_constant": 21.4, "mean_born_charges_e": {"Hf": 5.07, "O": -2.56, "Zr": 5.18}}, "run_times": ["r²SCAN+rVV10 relaxation, perturbation theory with a field and Allen–Feldman sums in our DFT code (99 atoms): 810 s on 16 vCPUs (AMD EPYC)."]}